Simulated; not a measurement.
{"formula": "La5RuPt2", "space_group": "C2/m", "property": "electric field gradients and quadrupole couplings", "method": {"name": "r²SCAN", "program": "dft", "known_error": "These runs use's own PAW data, which differ from the ground state's."}, "notes": ["The gradients are for atoms at rest. Vzz is the tensor's principal value of largest size. A coupling is the size of eQVzz/h, for the isotope's tabulated quadrupole moment Q (Stone, IAEA, INDC(NDS)-0833, 2021). A site's number counts its element's sites in the structure's order.", "Spin–orbit coupling is left out, which can move the gradients at and beside Pt. In our tests it moved some heavy elements' by next to nothing, and Bi's in Bi₂Se₃ by over half.", "At La1, La2, La3 and Ru, a coarser mesh of k-points may change the gradient by up to a quarter, or by 0.04 × 10²¹ V/m² where it is small.", "We haven't compared a gradient at Pt with measurement, so the known error doesn't cover it."], "caution": "Some of these results are doubtful; see the notes after them.", "values": {"sites": {"La1": {"Vzz_1e21_V_per_m2": 8.07, "asymmetry": 0.95, "isotope": "139La", "quadrupole_coupling_size_MHz": 40.2, "highest_NQR_line_MHz": 7.79}, "La2": {"Vzz_1e21_V_per_m2": -7.25, "asymmetry": 0.77, "isotope": "139La", "quadrupole_coupling_size_MHz": 36.1, "highest_NQR_line_MHz": 7.24}, "La3": {"Vzz_1e21_V_per_m2": 5.93, "asymmetry": 0.34, "isotope": "139La", "quadrupole_coupling_size_MHz": 29.5, "highest_NQR_line_MHz": 6.26}, "Ru": {"Vzz_1e21_V_per_m2": -3.98, "asymmetry": 0.29, "isotope": "101Ru", "quadrupole_coupling_size_MHz": 44.3, "highest_NQR_line_MHz": 13.1}, "Pt": {"Vzz_1e21_V_per_m2": -2.21, "asymmetry": 0.91, "Vzz_axis": "at 64° to its shortest bond (to La)"}}}, "structure": {"cell": {"a": 13.139, "b": 5.901, "c": 9.209, "beta": 133.28}, "sites": [["La", "2a", 0, 0, 0], ["La", "4i", 0.2224, 0, 0.6258], ["La", "4i", 0.4156, 0, 0.2084], ["Ru", "2b", 0, 0.5, 0], ["Pt", "4i", 0.3019, 0, 0.391]], "relaxed_in": "r²SCAN", "starting_structure": "a calculated one from the Alexandria database"}, "ground_state": {"method": "r²SCAN", "program": "dft", "energy_above_hull_meV_per_atom": 56, "magnetic_order": "none"}, "notes_on_the_results": {"notes": ["By Löwdin's projections in the DFT code, Pt's d orbitals hold 8.99 electrons, and dxy + dx²−y² − (dxz + dyz)/2 − dz² is −0.01, with z along the axis of Vzz. These counts move charge from anions to cations, so they compare only between sites with like neighbours, and to about 0.03 electron. A positive imbalance makes Vzz more positive, but uneven p orbitals, which aren't counted, often outweigh it.", "The gradient at Pt is what is left of large parts that cancel.", "Where the asymmetry is near 1, Vzz's sign and axis say little.", "The remaining notes are on the crystal's structure and ground state.", "The crystal lies 56 meV per atom above another structure of this formula, one built by analogy with a form of La₅RuSb₂, in space group Pnma."]}, "run_times": {"this_property": ["r²SCAN single point with electric field gradients (8 atoms, 1,620 k-points): 2.0 min on 16 vCPUs (Intel Xeon).", "r²SCAN single point with electric field gradients on a coarser k-mesh as a check (8 atoms, 768 k-points): 2.6 min on 4 vCPUs (Intel Xeon).", "r²SCAN single point (8 atoms, 360 k-points): 19 s on 16 vCPUs (Intel Xeon).", "Together these used 48 vCPU-minutes."]}}